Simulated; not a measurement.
{"formula": "TiTa2Ir", "space_group": "P4_2/mmc", "property": "magnetic ground state among collinear orders", "method": {"name": "r²SCAN", "program": "dft", "known_error": "On metals with no moment on V to Ni or in an f shell in our tests, it told rightly whether a magnet has a net moment or is an antiferromagnet in 4 of 7, gave moments to 7 of 18 that have no magnetic order, and made weak magnets' moments several times too large. Its competing phases and elements may have used any of our builds. Put on one zero, their energies agreed within 0.13 meV per atom in nine of ten, but about one magnetic run in fifty ended in another state."}, "notes": ["The moments are spins alone, and a site's is that within a sphere whose radius is about 0.4 of its atom's shortest bond.", "The values with spin–orbit coupling rest on a further run, with no atom moved and the spins started along c. All the others leave it out."], "caution": "Some of these results are doubtful; see the notes after them.", "values": {"magnetic_order": "antiferromagnetic", "kind_of_order_is_decided_in_this_method": false, "net_moment_μB_per_formula_unit": 0.0, "site_moments_μB": {"Ti": [0.35, -0.35]}, "with_spin_orbit": {"sizes_of_spin_moments_μB": {"Ti": 0.35}}, "without_it_on_the_same_k_points": {"sizes_of_spin_moments_μB": {"Ti": 0.35}}, "list_of_orders": [{"order": "the ground state's order (spins opposed in none of the Ti–Ti pairs at 2.54 Å, none at 5.08 Å and all at 5.11 Å)", "energy_meV_per_magnetic_atom": -4.3}, {"order": "spins opposed in none of the Ti–Ti pairs at 2.54 Å, none at 5.08 Å and 3/4 at 5.11 Å", "energy_meV_per_magnetic_atom": -2.9}, {"order": "spins opposed in none of the Ti–Ti pairs at 2.54 Å, none at 5.08 Å and half at 5.11 Å", "energy_meV_per_magnetic_atom": -1.0}, {"order": "parallel spins", "energy_meV_per_magnetic_atom": 0}]}, "structure": {"cell": {"a": 5.106, "c": 5.08}, "sites": [["Ti", "2e", 0, 0, 0.25], ["Ta", "4k", 0.2505, 0.5, 0.5], ["Ir", "2c", 0, 0.5, 0]], "relaxed_in": "r²SCAN", "starting_structure": "a calculated one from the Open Quantum Materials Database"}, "ground_state": {"method": "r²SCAN", "program": "dft", "energy_above_hull_meV_per_atom": 1}, "notes_on_the_results": {"notes": ["By their coarse meshes of k-points, the list's energies can be several meV off.", "The magnetic order is undecided, since the lowest states are too close to rank with confidence. One of them has a net moment of 0.4 μB per formula unit, and the values are for another. Spins are parallel out to 5.08 Å, and opposed in all of the Ti–Ti pairs at 5.11 Å and in all at 5.70 Å. The spins form alternating (110) layers, 3.6 Å apart. DFT often gives a metal weak moments that the real one lacks, so this one's may not be real.", "This is the lowest state found from 12 collinear starts. The list's distances and energies, per Ti, are from rougher runs with fewer k-points, on the structure relaxed from parallel spins. With the full k-points, and relaxed only where that promised a gain, this state lies 3.2 meV per Ti below parallel spins. Relaxing this order promised next to no gain, so its structure is the one to which the parallel start relaxed. The list leaves out further states, from +3.8 up."]}}